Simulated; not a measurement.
{"title": "Selective deposition: binding and first reactions of aniline on bare Rh(111)", "notation": "A star marks what is bound to the surface.", "series": [{"series": "Selective deposition: aniline on each surface", "what_changes": "the surface"}, {"series": "Selective deposition: each inhibitor on bare Rh(111)", "what_changes": "the inhibitor"}], "method": {"slab": "The slab was cut from the bulk crystal, with 4 atomic layers. The lowest 2 are held at the bulk's places. For this record DFT relaxed all but the 32 held atoms of the slab's 64 (Rh₆₄), in a periodic cell of 10.71 by 10.71 Å at 120° (0.99 nm²) that is 27.5 Å high.", "dft": "Plane-wave PAW DFT, with a cutoff of 510 eV (around which the plane waves fade out), a 3×3 mesh of k-points centred on Γ, Gaussian smearing of 0.2 eV and a dipole correction. Each gas is one molecule in a box, at the same cutoff. Structures were converged on r²SCAN+rVV10's own forces, to 0.03 eV/Å unless a doubt says otherwise, by our optimiser, in which a learned potential only chooses the next point. Each energy is then a single point with a search for lower electronic states, magnetic ones included. That search keeps the slab's magnetic order. The values in optB88-vdW, rev-vdW-DF2 and RPBE are such single points on r²SCAN+rVV10's structures, and not those methods' own minima or saddles. RPBE has no dispersion term, so can put a state that dispersion binds, as it does a large adsorbed molecule, far too high.", "search_for_poses": "Poses of the whole molecule were proposed by the learned potential PET-MAD-S 1.6.0 and another learned potential, from 240 starts and by brief heating. DFT relaxed 6 of the lowest. The bound state is the lowest that stayed whole, of those and of the reactions' own starts, and a lower one may exist.", "search_for_reactions": "The sorts of reaction were chosen by rule, from the molecule's groups and the face's sites. Each was searched with the potential PET-MAD (PET-MAD-S 1.6, learned from r²SCAN without spin), with D3(BJ) added, from many docked starts at a few sites of each kind and from the lowest poses, by climbing from half-made bonds and by driving them. DFT followed the likeliest paths of the likeliest sorts, going by their tops and by how firmly their products are held. A product is its own path's, and a lower one may lie at another site. A saddle has a negative curvature in DFT, and was followed down on both sides. No barrier was searched for between the gas, the bound state and a path's own start. A lower path, or another reaction altogether, may exist.", "states": "All of these are r²SCAN+rVV10's, unless a key names another method. An atom's number is its place in the cell, and a bonded neighbour is any atom within about 1.3 times the sum of the covalent radii, which at a saddle can be a mere contact. Energies count from the surface before the step, with any arriving gas far away. An imaginary wavenumber is from DFT's curvature along a direction that the optimiser's model gave, so its size is a lower limit. Atoms' moments are Hirshfeld's. Where a molecule has no bound empty level, its LUMO is a state of its box. A d band's centre is taken from 10 eV below the Fermi level to 5 eV above. The dipole is the whole cell's, and is positive where its positive end is on top. Lists of vibrations hold the other atoms still, and so can give a smaller imaginary one. Positions are those of the molecule and the atoms that hold it, with the vacuum along +z."}, "known_errors": ["This method's transition states missed our check against measurements: r²SCAN+rVV10 put 18 of 19, mostly of small molecules on silicon and metals, lower against the gas than experiments do, and was off by 0.38 eV on average (76% of their mean size, or 3.7 decades in a rate at 250 °C), and rev-vdW-DF2 by 0.30 eV (59%). A second check judged r²SCAN+rVV10's mean errors by pass marks that we fixed beforehand. Its measurements are mostly of small molecules, and its desorptions mostly of weakly bound ones, near 200 K. The 55 free-energy barriers to desorption from metals were 22% off, mostly too high, which passes, but is no better than guessing one value for all (rev-vdW-DF2 was 30% off, mostly too low, and misses). Without Au and Ag r²SCAN+rVV10's error is 32%, which would miss. The 31 on bare oxides and graphite were 18% off, which passes (rev-vdW-DF2 was 29% off, and misses). The 20 prefactors of desorption were 1.5 decades off, mostly too high, which only just passes, but is no better than guessing one value for all. The 16 free-energy barriers to a first reaction on metals were 26% off, mostly too low, which misses (rev-vdW-DF2 was 26% off, mostly too low, and misses). The 14 free-energy barriers to a layer's decomposition on metals were 51% off, mostly too high, which misses, and is no better than guessing one value for all (rev-vdW-DF2 was 50% off, and misses). The worst was four times too high, in a perfect layer that left its fragments no free site, and 3 more layers gave no value. The 10 chances that a precursor reacts at a collision were 4.2 decades off, too high in 8, which misses, and is no better than guessing one value for all (rev-vdW-DF2 was 4.0 decades off, too high in 8, and misses). About half of those references are our estimates from the dose that saturates a face, whereas the calculation is for its best site. The 12 chances that H₂ or CH₄ reacts at a collision with a metal were 1.6 decades off, too high in 12, which passes (rev-vdW-DF2 was 1.0 decades off, too high in 10, and passes). The 43 full layers' densities were 27% off, which misses. On metals the outcome was right for 42 of 43 molecules that react on heating, and 18 of 27 that leave whole, which misses. Another 5 of its slowest cases hadn't ended. No rate was checked for a precursor of Mo, Ru or Hf, on a native oxide, or for any precursor on a layer.", "In r²SCAN+rVV10, 39 bound states moved by 0.02 eV on average (1% of the binding), and by 0.2 eV at most. The tops of 34 fastest reactions moved by 0.11 eV (11% of the barrier): four were lower by 0.1 to 0.5 eV, and three were higher, the worst by 0.8 and 1.2 eV. Once a slower reaction's top fell by 0.5 eV, which made it the fastest. Both searches share their potentials and their rules for sites, so they can miss the same path.", "Outside the rates, energies are electronic ones, extrapolated to no smearing, with no zero-point, thermal or entropy terms and no spin–orbit coupling. They hold for this slab and coverage, and the slab's size wasn't varied for this case.", "The face is one ideal slab, without steps, defects or impurities other than any that its description names, and it carries one such molecule in each cell.", "These are calculated steps on ideal slabs, and no forecast of whether or where a film grows, even where the methods agree. A rule that we built on such steps called 22 of 50 published cases of selective deposition rightly (44%), where always saying “no selectivity” gets 25."], "doubts": ["Some of these results are doubtful; see the notes after them."], "binding": {"value": {"quantity": "adsorption energy, which is negative where it binds. With its sign turned it's the barrier to desorption, if none lies in the way of adsorption", "eV": {"r²SCAN+rVV10": -3.25, "optB88-vdW": -2.62, "rev-vdW-DF2": -2.84, "RPBE": -0.69}, "agreement": "The slab's 3 methods with dispersion agree on the sign, and span 0.63 eV, or 19% of r²SCAN+rVV10's value. RPBE, without dispersion, has the same sign as r²SCAN+rVV10."}, "relaxed_poses_above_the_lowest_in_r²SCAN+rVV10_eV": "0.00, 0.00, 0.26, 0.30, 0.34, 0.41. These are the relaxations' own energies, before any search for a lower magnetic state.", "held_by": "6 bonds between its C and the face's Rh and 1 bond between its N and the face's Rh", "shortest_distances_Å": {"its C to the face's Rh": 2.13, "its N to the face's Rh": 2.18}, "its_most_stretched_bond": "C–C, by 6%", "states": {"the surface alone": {"bonded_neighbours_Å": {"Rh52": "9 Rh at 2.66 to 2.68", "Rh53": "9 Rh at 2.66 to 2.68"}, "bader_charges_e": {"Rh52": -0.05, "Rh53": -0.05}, "moments_muB": {"cell": 0.5, "Rh52": -0.46, "Rh53": -0.46}, "work_function_eV": 5.22, "d_band_centres_from_the_fermi_level_eV": {"Rh52": -1.95, "Rh53": -1.95}, "cell's_moment_by_method_muB": {"r²SCAN+rVV10": 0.5, "rev-vdW-DF2": 0.0, "optB88-vdW": 0.0, "RPBE": 0.0}, "dipole_e_Å": 0.01}, "the free molecule": {"bonded_neighbours_Å": {"N65": "H72 1.01, H73 1.01, C66 1.39", "C67": "H74 1.08, C68 1.39, C66 1.40", "C71": "H78 1.08, C70 1.39, C66 1.40"}, "bader_charges_e": {"N65": -1.15, "C67": -0.02, "C71": -0.02}, "homo_lumo_gap_eV": {"r²SCAN+rVV10": 4.29}}, "the bound molecule": {"bonded_neighbours_Å": {"Rh52": "C71 2.13, 9 Rh at 2.66 to 2.75", "Rh53": "C67 2.14, C66 2.20, 9 Rh at 2.67 to 2.81", "N65": "H72 1.02, H73 1.02, C66 1.44, Rh49 2.18", "C67": "H74 1.09, C66 1.43, C68 1.47, Rh53 2.14", "C71": "H78 1.09, C66 1.46, C70 1.46, Rh52 2.13"}, "bader_charges_e": {"Rh52": 0.05, "Rh53": 0.07, "N65": -1.07, "C67": -0.07, "C71": -0.06, "sum over the atoms from the gas": -0.12}, "moments_muB": {"cell": 2.17, "Rh52": -0.13, "Rh53": -0.07, "N65": 0.0, "C67": 0.0, "C71": 0.0}, "work_function_eV": 3.69, "dipole_e_Å": 0.84}}, "vibrations": {"method": "r²SCAN+rVV10, harmonic, with imaginary wavenumbers written as negative", "moving_atoms": "C6H7N", "zero_point_energy_less_the_reactants_eV": -0.02, "wavenumbers_per_cm": [3535, 3437, 3133, 3120, 3109, 3081, 3059, 1605, 1460, 1415, 1406, 1398, 1334, 1301, 1167, 1151, 1099, 1083, 978, 967, 922, 906, 895, 851, 839, 780, 766, 725, 616, 582, 561, 516, 497, 488, 418, 370, 363, 334, 306, 144, 138, 124]}, "positions_Å": "Rh49 -0.02 6.22 12.59; Rh52 1.35 3.84 12.56; Rh53 2.65 6.24 12.57; Rh56 4.05 3.80 12.63; Rh57 5.32 6.19 12.65; N65 0.62 6.22 14.67; C66 1.93 5.64 14.55; C67 3.11 6.45 14.64; C68 4.44 5.84 14.64; C69 4.48 4.38 14.68; C70 3.29 3.59 14.65; C71 1.96 4.19 14.57; H72 -0.02 5.65 15.21; H73 0.62 7.18 14.99; H74 3.02 7.48 14.97; H75 5.22 6.37 15.19; H76 5.40 3.92 15.03; H77 3.35 2.56 15.00; H78 1.17 3.69 15.14"}, "notes_on_the_binding": ["In optB88-vdW the atoms' moments differ much from r²SCAN+rVV10's in the surface alone and the bound molecule.", "In rev-vdW-DF2 the atoms' moments differ much from r²SCAN+rVV10's in the surface alone and the bound molecule.", "In RPBE the atoms' moments differ much from r²SCAN+rVV10's in the surface alone and the bound molecule."], "reactions": [{"sort": "scission of its N–H bond", "equation": "aniline → NHPh* + H*, by N–H scission", "reacting_bonds": {"where_the_path's_search_began": "over one Rh atom", "bonds_to_break": ["N65–H72"], "pairs_that_the_search_drew_together": ["H72–Rh62", "N65–Rh62"]}, "outcome": "One saddle was found on the path. The product has a lower form, which a learned potential found and DFT relaxed, and the way to it wasn't calculated. The reaction energy is that form's.", "values": [{"quantity": "barrier, from the bound molecule to the highest saddle", "eV": {"r²SCAN+rVV10": 1.07, "optB88-vdW": 1.11, "rev-vdW-DF2": 1.07, "RPBE": 1.04}, "agreement": "The slab's 3 methods with dispersion span 0.04 eV, or 4% of r²SCAN+rVV10's value."}, {"quantity": "energy of the highest saddle, from the reactants apart", "eV": {"r²SCAN+rVV10": -2.18, "optB88-vdW": -1.51, "rev-vdW-DF2": -1.77, "RPBE": 0.36}, "agreement": "The slab's 3 methods with dispersion agree on the sign, and span 0.67 eV, or 31% of r²SCAN+rVV10's value. RPBE, without dispersion, has the opposite sign to r²SCAN+rVV10."}, {"quantity": "reaction energy with all the products on the surface, from the reactants apart", "eV": {"r²SCAN+rVV10": -2.97, "optB88-vdW": -2.24, "rev-vdW-DF2": -2.53, "RPBE": -0.26}, "agreement": "The slab's 3 methods with dispersion agree on the sign, and span 0.73 eV, or 25% of r²SCAN+rVV10's value. RPBE, without dispersion, has the same sign as r²SCAN+rVV10."}], "notes": ["In optB88-vdW the atoms' moments differ much from r²SCAN+rVV10's in the surface before the step, the path's start, the saddle, the path's end and the settled product.", "In rev-vdW-DF2 the atoms' moments differ much from r²SCAN+rVV10's in the surface before the step, the path's start, the saddle, the path's end and the settled product.", "In RPBE the atoms' moments differ much from r²SCAN+rVV10's in the surface before the step, the path's start, the saddle, the path's end and the settled product."], "states": [{"state": "the path's start", "is": "a minimum", "energy_eV": -2.95, "lengths_Å": {"N65–H72": 1.01, "H72–Rh62": 2.68, "N65–Rh62": 2.19}, "bonded_neighbours_Å": {"Rh62": "N65 2.19, 9 Rh at 2.65 to 2.77", "N65": "H72 1.01, H73 1.01, C66 1.39, Rh62 2.19", "H72": "N65 1.01"}, "bader_charges_e": {"Rh62": 0.07, "N65": -1.16, "H72": 0.44, "sum over the atoms from the gas": 0.0}, "moments_muB": {"cell": 1.41, "Rh62": -0.14, "N65": 0.0, "H72": 0.0}, "work_function_eV": 3.56, "dipole_e_Å": 0.91, "other_bonds_since_the_reactants": "Rh49–C69, Rh50–C70, Rh50–C71, Rh61–C67 and Rh61–C68 formed"}, {"state": "the saddle", "is": "a saddle", "energy_eV": -2.18, "lengths_Å": {"N65–H72": 1.45, "H72–Rh62": 1.89, "N65–Rh62": 2.23}, "imaginary_wavenumber_per_cm": 1159, "bonded_neighbours_Å": {"Rh62": "H72 1.89, N65 2.23, C66 2.34, 9 Rh at 2.67 to 2.76", "N65": "H73 1.02, C66 1.36, Rh62 2.23", "H72": "Rh63 1.87, Rh62 1.89"}, "bader_charges_e": {"Rh62": 0.09, "N65": -1.08, "H72": 0.16, "sum over the atoms from the gas": -0.18}, "moments_muB": {"cell": 1.54, "Rh62": -0.11, "N65": 0.0, "H72": 0.0}, "work_function_eV": 4.17, "dipole_e_Å": 0.58, "other_bonds_since_the_reactants": "Rh49–C69, Rh50–C70, Rh50–C71, Rh61–C67, Rh61–C68, Rh62–C66 and Rh63–H72 formed"}, {"state": "the path's end", "is": "a minimum", "energy_eV": -2.83, "lengths_Å": {"N65–H72": 2.6, "H72–Rh62": 1.9, "N65–Rh62": 2.13}, "bonded_neighbours_Å": {"Rh62": "H72 1.90, N65 2.13, 9 Rh at 2.66 to 2.81", "N65": "H73 1.02, C66 1.35, Rh62 2.13", "H72": "Rh63 1.78, Rh51 1.81, Rh62 1.90"}, "bader_charges_e": {"Rh62": 0.21, "N65": -1.05, "H72": -0.17, "sum over the atoms from the gas": -0.51}, "moments_muB": {"cell": 1.64, "Rh62": -0.14, "N65": 0.0, "H72": 0.0}, "work_function_eV": 4.33, "dipole_e_Å": 0.49, "other_bonds_since_the_reactants": "Rh49–C68, Rh49–C69, Rh50–C70, Rh50–C71, Rh51–H72, Rh61–C66, Rh61–C67 and Rh63–H72 formed"}, {"state": "the settled product", "bonded_neighbours_Å": {"Rh62": "N65 2.07, 9 Rh at 2.62 to 2.77", "N65": "H73 1.02, C66 1.43, Rh62 2.07, Rh57 2.17", "H72": "Rh51 1.84, Rh52 1.85, Rh56 1.85"}, "bader_charges_e": {"Rh62": 0.14, "N65": -1.04, "H72": -0.2}, "moments_muB": {"cell": 2.26, "Rh62": -0.12, "N65": 0.0, "H72": 0.0}, "work_function_eV": 4.04, "dipole_e_Å": 0.65}], "vibrations_at_its_top": {"method": "r²SCAN+rVV10, harmonic, with imaginary wavenumbers written as negative", "moving_atoms": "C6H7N", "zero_point_energy_less_the_reactants_eV": -0.24, "wavenumbers_per_cm": [3422, 3134, 3130, 3120, 3115, 3098, 1481, 1432, 1419, 1394, 1362, 1318, 1286, 1185, 1136, 1128, 995, 993, 947, 921, 914, 884, 855, 840, 819, 786, 753, 665, 633, 574, 525, 498, 487, 406, 378, 341, 312, 283, 126, 119, 106, -1159]}, "positions_Å": {"the saddle": "Rh49 0.00 6.18 12.59; Rh50 -1.29 8.56 12.62; Rh61 -2.71 6.11 12.65; Rh62 -4.05 8.50 12.60; Rh63 -5.35 10.84 12.56; N65 -4.23 8.73 14.81; C66 -3.09 8.00 14.67; C67 -3.08 6.54 14.70; C68 -1.84 5.84 14.68; C69 -0.56 6.52 14.63; C70 -0.59 7.97 14.65; C71 -1.82 8.70 14.67; H72 -4.54 9.80 13.89; H73 -5.06 8.14 14.94; H74 -3.98 6.05 15.05; H75 -1.84 4.80 14.99; H76 0.28 6.04 15.12; H77 0.31 8.49 14.95; H78 -1.83 9.73 15.02", "the settled product": "Rh49 0.04 6.21 12.66; Rh50 -1.38 8.49 12.60; Rh51 -2.68 10.81 12.53; Rh52 1.34 3.87 12.52; Rh56 -6.67 3.90 12.53; Rh57 -5.33 6.24 12.64; Rh61 -2.69 6.13 12.44; Rh62 -4.06 8.53 12.54; Rh64 -1.33 3.86 12.62; N65 -4.27 7.31 14.20; C66 -2.95 6.78 14.41; C67 -2.79 5.36 14.51; C68 -1.49 4.72 14.62; C69 -0.33 5.61 14.71; C70 -0.49 7.02 14.70; C71 -1.79 7.68 14.56; H72 -2.66 12.37 13.51; H73 -4.74 7.72 15.01; H74 -3.68 4.77 14.72; H75 -1.44 3.79 15.18; H76 0.58 5.19 15.11; H77 0.32 7.63 15.08; H78 -1.94 8.61 15.10"}}, {"sort": "scission of one of its C–H bonds", "equation": "aniline → C₆H₆N* + H*, by C–H scission", "reacting_bonds": {"where_the_path's_search_began": "at a C bonded to two C and one H, with the molecule's H brought to a Rh atom bonded to nine Rh, and its C to a Rh atom bonded to nine Rh", "bonds_to_break": ["C68–H75"], "pairs_that_the_search_drew_together": ["H75–Rh57", "C68–Rh53"]}, "outcome": "One saddle was found on the path.", "values": [{"quantity": "barrier, from the bound molecule to the highest saddle", "eV": {"r²SCAN+rVV10": 1.19, "optB88-vdW": 1.29, "rev-vdW-DF2": 1.2, "RPBE": 1.29}, "agreement": "The slab's 3 methods with dispersion span 0.10 eV, or 8% of r²SCAN+rVV10's value."}, {"quantity": "energy of the highest saddle, from the reactants apart", "eV": {"r²SCAN+rVV10": -2.06, "optB88-vdW": -1.33, "rev-vdW-DF2": -1.64, "RPBE": 0.6}, "agreement": "The slab's 3 methods with dispersion agree on the sign, and span 0.73 eV, or 35% of r²SCAN+rVV10's value. RPBE, without dispersion, has the opposite sign to r²SCAN+rVV10."}, {"quantity": "reaction energy with all the products on the surface, from the reactants apart", "eV": {"r²SCAN+rVV10": -2.56, "optB88-vdW": -1.77, "rev-vdW-DF2": -2.09, "RPBE": 0.14}, "agreement": "The slab's 3 methods with dispersion agree on the sign, and span 0.79 eV, or 31% of r²SCAN+rVV10's value. RPBE, without dispersion, has the opposite sign to r²SCAN+rVV10."}], "notes": ["In optB88-vdW the atoms' moments differ much from r²SCAN+rVV10's in the surface before the step, the path's start, the saddle and the path's end.", "In rev-vdW-DF2 the atoms' moments differ much from r²SCAN+rVV10's in the surface before the step, the path's start, the saddle and the path's end.", "In RPBE the atoms' moments differ much from r²SCAN+rVV10's in the surface before the step, the path's start, the saddle and the path's end."], "states": [{"state": "the saddle", "is": "a saddle", "energy_eV": -2.06, "lengths_Å": {"C68–H75": 1.71, "H75–Rh57": 1.6, "C68–Rh53": 2.37}, "imaginary_wavenumber_per_cm": 829, "bonded_neighbours_Å": {"Rh53": "C67 2.08, C66 2.32, C68 2.37, 9 Rh at 2.67 to 2.79", "Rh57": "H75 1.60, C68 2.01, 9 Rh at 2.65 to 2.87", "C68": "C69 1.45, C67 1.46, Rh57 2.01, Rh53 2.37, Rh56 2.49", "H75": "Rh57 1.60"}, "bader_charges_e": {"Rh53": 0.08, "Rh57": 0.06, "C68": -0.15, "H75": -0.01, "sum over the atoms from the gas": -0.16}, "moments_muB": {"cell": 1.95, "Rh53": -0.07, "Rh57": -0.08, "C68": 0.0, "H75": 0.0}, "work_function_eV": 3.64, "dipole_e_Å": 0.87, "other_bonds_since_the_reactants": "Rh49–N65, Rh52–C71, Rh53–C66, Rh53–C67, Rh56–C68, Rh56–C69 and Rh56–C70 formed"}, {"state": "the path's end", "is": "a minimum", "energy_eV": -2.56, "lengths_Å": {"C68–H75": 2.94, "H75–Rh57": 1.78, "C68–Rh53": 2.33}, "bonded_neighbours_Å": {"Rh53": "C67 2.08, C68 2.33, C66 2.35, 9 Rh at 2.68 to 2.78", "Rh57": "H75 1.78, C68 1.99, 9 Rh at 2.68 to 2.85", "C68": "C69 1.46, C67 1.46, Rh57 1.99, Rh53 2.33, Rh56 2.51", "H75": "Rh57 1.78, Rh61 1.84, Rh62 1.89"}, "bader_charges_e": {"Rh53": 0.08, "Rh57": 0.14, "C68": -0.17, "H75": -0.16, "sum over the atoms from the gas": -0.36}, "moments_muB": {"cell": 1.98, "Rh53": -0.07, "Rh57": -0.09, "C68": 0.01, "H75": 0.0}, "work_function_eV": 3.74, "dipole_e_Å": 0.82, "other_bonds_since_the_reactants": "Rh49–N65, Rh52–C71, Rh53–C66, Rh53–C67, Rh56–C68, Rh56–C69, Rh56–C70, Rh57–C68 and 2 more formed"}]}], "rates": {"about": "Rates are by transition-state theory, from each named method's energies on r²SCAN+rVV10's structures, with a value for each temperature. The spread is the range of the methods' logarithms. rev-vdW-DF2 and optB88-vdW are close kin, so their agreement shows little. Gases are ideal, with their translation, rigid rotation, symmetry number and spin. Calculated vibrations are r²SCAN+rVV10's harmonic ones, of the whole molecule and of the surface's light atoms that it engages. A small imaginary one counts as real, and any under 50 cm⁻¹ is raised to that. Estimated vibrations come from a rule of ours, which turns a gas's rigid motions into soft vibrations and is fitted to calculated ones, so their prefactors are only typical ones. On 919 calculated states, most of them outside that fit, it misses the free energy's thermal part by 12% on average (about 13-fold in a rate at 280 °C), and by far more with bulky ligands, so it's shifted to match a like calculated state where there is one. Every site is taken to cover 0.2 nm², to match the calculated one, to ignore its neighbours and to trap each molecule that strikes it while it's empty. Desorption follows from that by detailed balance. “At once” marks a constant over kT/h, about 10¹³ s⁻¹, where this theory fails and no spread is given. A reaction's rate is how fast an unreacted site is converted for good, if that were its only reaction. A product can fall back until its by-product leaves, or until a further step uses it up, which is assumed to take a second. Only the time that a site spends unreacted is counted, so a rate can exceed that step's. An H atom that splits off an arriving molecule on a metal is assumed not to return. The rate includes the wait for a molecule, so it can't exceed the collisions, and methods that all reach that limit may still differ on the barrier. Tunnelling, other conformers and a weakly bound molecule's free gliding are left out, so the spread isn't the whole error. These are single steps on an ideal face, and not rates of growth.", "celsius": [150, 250, 350, 450], "gas_pressure_Pa": 10, "log10_collisions_with_a_site_per_second": [4.4, 4.4, 4.3, 4.3], "the_whole_molecule": {"vibrations": "calculated", "entropy_of_adsorption_J_per_mol_K_at_250_C_and_1_bar": -224, "desorption": {"log10_prefactor_per_second_at_250_C": 19.8, "arrhenius_activation_energy_eV_at_250_C": {"r²SCAN+rVV10": 3.23, "rev-vdW-DF2": 2.82, "optB88-vdW": 2.6}, "log10_rate_constant_per_second": {"r²SCAN+rVV10": [-18.6, -11.2, -6.3, -2.7], "rev-vdW-DF2": [-13.8, -7.4, -3.0, 0.1], "optB88-vdW": [-11.1, -5.2, -1.2, 1.7], "spread": [7.5, 6.0, 5.1, 4.4]}}, "log10_share_of_sites_taken_if_it_did_not_react": {"r²SCAN+rVV10": [0.0, 0.0, 0.0, 0.0], "rev-vdW-DF2": [0.0, 0.0, 0.0, 0.0], "optB88-vdW": [0.0, 0.0, 0.0, 0.0], "spread": [0.0, 0.0, 0.0, 0.0]}}, "reactions": [{"equation": "aniline → NHPh* + H*, by N–H scission", "note": "By r²SCAN+rVV10 at 150 °C its H could return within a second, so its rate holds only if that H is carried off.", "vibrations": "calculated", "over_its_transition_state_from_the_bound_molecule": {"log10_prefactor_per_second_at_250_C": 13.7, "arrhenius_activation_energy_eV_at_250_C": {"r²SCAN+rVV10": 0.89, "rev-vdW-DF2": 0.89, "optB88-vdW": 0.93}, "log10_rate_constant_per_second": {"r²SCAN+rVV10": [3.1, 5.1, 6.5, 7.5], "rev-vdW-DF2": [3.1, 5.1, 6.5, 7.5], "optB88-vdW": [2.6, 4.7, 6.2, 7.2], "spread": [0.5, 0.4, 0.3, 0.3]}}, "log10_reverse_rate_constant_per_second": {"r²SCAN+rVV10": [4.2, 6.0, 7.2, 8.1], "rev-vdW-DF2": [4.6, 6.3, 7.5, 8.4], "optB88-vdW": [4.9, 6.5, 7.7, 8.5], "spread": [0.7, 0.5, 0.5, 0.4]}, "log10_chance_that_a_colliding_molecule_reacts_before_it_leaves": {"r²SCAN+rVV10": [0.0, 0.0, 0.0, 0.0], "rev-vdW-DF2": [0.0, 0.0, 0.0, 0.0], "optB88-vdW": [0.0, 0.0, 0.0, 0.0], "spread": [0.0, 0.0, 0.0, 0.0]}, "log10_rate_per_site_per_second_if_it_were_the_only_reaction": {"r²SCAN+rVV10": [3.1, 4.3, 4.3, 4.3], "rev-vdW-DF2": [3.1, 4.3, 4.3, 4.3], "optB88-vdW": [2.6, 4.2, 4.3, 4.3], "spread": [0.5, 0.1, 0.0, 0.0]}}, {"equation": "aniline → C₆H₆N* + H*, by C–H scission", "note": "By r²SCAN+rVV10 at 150 °C its H could return within a second, so its rate holds only if that H is carried off.", "vibrations": "calculated and estimated", "over_its_transition_state_from_the_bound_molecule": {"log10_prefactor_per_second_at_250_C": 13.9, "log10_rate_constant_per_second": {"r²SCAN+rVV10": [1.2, 3.6, 5.3, 6.5], "rev-vdW-DF2": [1.1, 3.5, 5.2, 6.4], "optB88-vdW": [0.0, 2.6, 4.5, 5.8], "spread": [1.2, 1.0, 0.8, 0.7]}}, "log10_rate_per_site_per_second_if_it_were_the_only_reaction": {"r²SCAN+rVV10": [1.2, 3.6, 4.3, 4.3], "rev-vdW-DF2": [1.1, 3.4, 4.3, 4.3], "optB88-vdW": [0.0, 2.6, 4.1, 4.3], "spread": [1.2, 1.0, 0.2, 0.0]}}]}, "notes_on_the_results": {"doubts": ["In r²SCAN+rVV10 this slab is slightly lower with weak magnetic moments, which are probably an artefact of the functional."]}, "run_times": ["placing of the adsorbate's starts, by geometry alone: 3 s on 4 vCPUs (AMD EPYC).", "relaxations with a learned potential, and not DFT, 2 runs (78 atoms): 1 to 34 s each on one shared H100.", "anneals by molecular dynamics, and relaxations with a learned potential, and not DFT, 3 runs (78 atoms): 20 to 52 s each on one shared H100.", "search for poses with the learned potential PET-MAD-S 1.6.0 and D3 (78 atoms): 1,290 s on 16 vCPUs (AMD EPYC).", "r²SCAN+rVV10 relaxation, with the learned potential PET-MAD choosing the steps (64 atoms): 105 s on 16 vCPUs (AMD EPYC).", "r²SCAN+rVV10 single point, with a search for lower electronic states (64 atoms): 2,342 s on 16 vCPUs (Intel Xeon).", "r²SCAN+rVV10 relaxation, with the learned potential PET-MAD choosing the steps, 9 runs (64 to 78 atoms): 318 to 1,093 s each on 32 vCPUs (AMD EPYC, Intel Xeon).", "r²SCAN+rVV10 single point, with a search for lower electronic states, 10 runs (64 to 78 atoms): 225 to 974 s each on 32 vCPUs (AMD EPYC, Intel Xeon).", "r²SCAN+rVV10 relaxation of a molecule in the DFT code, with the learned potential PET-MAD choosing the steps (14 atoms): 25 s on 8 vCPUs (AMD EPYC).", "r²SCAN+rVV10 single point of a molecule in the DFT code, with a search for lower electronic states (14 atoms): 47 s on 8 vCPUs (AMD EPYC).", "search for the step's paths with the learned potential PET-MAD and D3(BJ), 2 runs (78 atoms): 1,168 to 1,571 s each on 16 vCPUs (AMD EPYC).", "r²SCAN+rVV10 search for saddles and their ends in the DFT code, with the learned potential PET-MAD choosing the steps, 2 runs (78 atoms): 12,178 to 14,089 s each on 32 vCPUs (Intel Xeon).", "rev-vdW-DF2 single point, with a search for lower electronic states, 3 runs (64 to 78 atoms): 220 to 470 s each on 32 vCPUs (Intel Xeon).", "optB88-vdW single point, with a search for lower electronic states, 3 runs (64 to 78 atoms): 118 to 310 s each on 32 vCPUs (AMD EPYC, Intel Xeon).", "RPBE single point, with a search for lower electronic states, 3 runs (64 to 78 atoms): 116 to 131 s each on 32 vCPUs (AMD EPYC).", "rev-vdW-DF2 single point of a molecule in the DFT code, with a search for lower electronic states (14 atoms): 17 s on 8 vCPUs (AMD EPYC).", "optB88-vdW single point of a molecule in the DFT code, with a search for lower electronic states (14 atoms): 16 s on 8 vCPUs (AMD EPYC).", "RPBE single point of a molecule in the DFT code, with a search for lower electronic states (14 atoms): 9 s on 8 vCPUs (AMD EPYC).", "rev-vdW-DF2 single points on 3 structures in the DFT code, with a search for lower electronic states, 2 runs (78 atoms): 760 to 1,085 s each on 32 vCPUs (Intel Xeon).", "optB88-vdW single points on 3 structures in the DFT code, with a search for lower electronic states, 2 runs (78 atoms): 486 to 907 s each on 32 vCPUs (Intel Xeon).", "RPBE single points on 3 structures in the DFT code, with a search for lower electronic states, 2 runs (78 atoms): 445 to 1,316 s each on 32 vCPUs (AMD EPYC, Intel Xeon).", "r²SCAN+rVV10 force constants by finite differences in the DFT code, 6 runs (64 to 78 atoms): 647 to 11,436 s each on 32 vCPUs (AMD EPYC, Intel Xeon).", "r²SCAN+rVV10 force constants by finite differences in the DFT code (14 atoms): 442 s on 8 vCPUs (AMD EPYC)."]}